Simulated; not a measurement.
{"formula": "Na2HfTe3O12", "space_group": "R-3m", "property": "orbital make-up of the electronic states", "method": {"name": "r²SCAN, with Löwdin's projections of the states", "program": "our DFT code", "known_error": "In our tests on 61 crystals, our DFT code and VASP agreed within 0.05 eV on a centre and 1 point on a share nine times in ten, but another choice of orbitals often changes a share by 10 to 60% of itself, and typically moves a centre by 0.1 eV, or by 0.3 for an early metal's d and 0.7 for a metal's p."}, "notes": ["Our DFT code projects the states on free atoms' orbitals, made orthogonal by Löwdin's method, and our own script averages over energy, so counts and shares are approximate.", "A shell's centre is the mean energy of the middle 80% of its filled states, over all its element's atoms, and its marks are the means around their 10% and 90% points. Its count includes its share of the bonds, so a formally empty shell has one too.", "What a shell has below the lowest energy that is counted, as in the 2s bands of N, O and F, is left out, so its count can be short.", "Energies are from the valence-band top, and states are counted down to −12 eV, or −17 for Te 5s. A shell may have gaps between its marks, so its centre is a mean and needn't be a level. Weight in a distant band can pull a mark far out, and the centre too.", "The shares of the highest filled and the lowest empty state are means over any states that are degenerate with them. Those within 0.3 eV can differ, since a flatter band nearby can outweigh that state.", "The rest of the states lies in shells that aren't named, such as most elements' outer s, or in no orbital, as between the atoms. Most metals' empty p shells aren't projected on, so their neighbours' counts and shares take in part of that weight.", "These states are calculated without spin–orbit coupling, which would split Hf 5d and Te 5p.", "The remaining notes are on the crystal's structure and ground state.", "The gap in r²SCAN is typically 20 to 30% too narrow, by our tests."], "structure": {"cell": {"a": 7.215, "c": 18.122}, "sites": [["Na", "6c", 0, 0, 0.3083], ["Hf", "3a", 0, 0, 0], ["Te", "9d", 0.5, 0, 0.5], ["O", "18h", 0.1281, 0.8719, 0.1909], ["O", "18h", 0.1351, 0.8649, 0.9346]], "relaxed_in": "r²SCAN", "starting_structure": "a calculated one from the Alexandria database"}, "values": {"filled_shells": {"Hf 5d": {"electrons_per_atom": 1.7, "centre_eV": -3.07, "lower_mark_eV": -6.1, "upper_mark_eV": -1.1}, "Te 5s": {"electrons_per_atom": 0.7, "centre_eV": -9.69, "lower_mark_eV": -10.9, "upper_mark_eV": -6.0}, "Te 5p": {"electrons_per_atom": 1.2, "centre_eV": -5.6, "lower_mark_eV": -8.3, "upper_mark_eV": -3.2}, "O 2p": {"electrons_per_atom": 5.0, "centre_eV": -2.21, "lower_mark_eV": -6.0, "upper_mark_eV": -0.5}}, "shares_within_0.3_eV_of_the_valence_band_top_percent": {"O 2p": 97, "Hf 5d": 1, "the rest": 1}, "shares_within_0.3_eV_of_the_conduction_band_bottom_percent": {"O 2p": 39, "Te 5s": 34, "Hf 5d": 6, "the rest": 21}, "shares_of_the_highest_filled_state_percent": {"O 2p": 99, "the rest": 1}, "shares_of_the_lowest_empty_state_percent": {"O 2p": 37, "Te 5s": 34, "Hf 5d": 6, "the rest": 23}}, "ground_state": {"method": "r²SCAN", "program": "our DFT code", "energy_above_hull_meV_per_atom": 29, "magnetic_order": "none"}, "run_times": {"this_property": ["Our DFT code, r²SCAN single point with density of states (18 atoms, 5×5×5 k-mesh, 10×10×10 k-mesh for the density of states): 27 s on 16 vCPUs (Intel Xeon)."]}}